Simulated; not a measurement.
{"formula": "PrZr3F15", "space_group": "R3m", "property": "surface energy and band edges", "of": {"face": "(1 0 -1 1)", "terminations": ["half a plane of F, with F at 0.62 Å beneath it as cut", "half a plane of F, with 3 F at 1.14 Å beneath it as cut"]}, "method": {"name": "r²SCAN on a slab", "program": "our DFT code"}, "notes": ["The cut leaves half of one plane on each side, and a face that ends in a whole plane can have very different values.", "The cut breaks 7.9 Zr–F (1.98 to 2.18 Å) and 2.0 Pr–F (2.37 Å) bonds per nm², for the two new faces together.", "The slab's two sides differ, so its energy and stress are their means, and any pair of numbers is in the order of the terminations.", "The slab is bare and stoichiometric. A learned potential (PET-OMat) chose its cut.", "The remaining notes are on the crystal's structure and ground state.", "Pr is calculated as trivalent, with its 4f electrons held in the core, so their moment and levels are left out. Its PAW file is pslibrary's, regenerated with an added f projector that was set by agreement with VASP.", "Pr's filled 4f level can really lie above the anions' bands, and narrow the gap greatly.", "The gap in r²SCAN is usually too narrow, unless a real 4f level lies inside it."], "caution": "Some of these results are doubtful; see the notes after them.", "structure": {"cell": {"a": 12.355, "c": 6.183}, "sites": [["Pr", "3a", 0, 0, 0.0016], ["Zr", "9b", 0.1439, 0.8561, 0.496], ["F", "9b", 0.0741, 0.9259, 0.2868], ["F", "9b", 0.0794, 0.9206, 0.7359], ["F", "9b", 0.2197, 0.7803, 0.6797], ["F", "18c", 0.0803, 0.3748, 0.2725]], "relaxed_in": "r²SCAN", "starting_structure": "a measured one from the Crystallography Open Database", "slab": {"atoms": 57, "thickness_A": 16.1, "surface_cell": {"a": 7.43, "b": 7.43, "gamma": 112.6}}}, "values": {"mean_surface_energy_J_per_m2": null, "ionisation_energy_eV": null, "electron_affinity_eV": null}, "ground_state": {"method": "r²SCAN", "program": "our DFT code", "energy_above_hull_meV_per_atom": 16, "magnetic_order_without_4f_moments": "none"}, "notes_on_the_results": {"notes": ["As cut, the slab has an electric field inside, from a polar cut or from charge that passes between its sides, and it wasn't relaxed. Another termination of this face needn't have one. Such a field tilts a slab's levels, and makes its energy depend on its thickness. So its figures are unreliable, and none is given as a value."], "on_the_method": {"known_error": "None applies, since it gives no value."}}, "run_times": {"this_property": ["The learned potential PET-OMat, first guess at the structure, which DFT may not use (19 atoms): 8 s on 4 vCPUs (AMD EPYC).", "The learned potential PET-OMat, screening and relaxations of candidate slabs, 5 runs (at most 128 atoms): from 2.2 min (1 face) to 11 min (13 faces) on 16 vCPUs, summing to 24 min.", "Our DFT code, r²SCAN relaxation in a fixed cell (38 atoms, 9 k-points, cell with vacuum, 7 steps): 45 s on 16 vCPUs (Intel Xeon).", "Our DFT code, r²SCAN single point, 8 runs: from 33 s (38 atoms, 12 k-points, cell with vacuum) to 11 min (114 atoms, 35 k-points, cell with vacuum) on 16 vCPUs (Intel Xeon), summing to 22 min.", "Our DFT code, r²SCAN single point, 5 runs (19 atoms): from 16 s to 32 s (both of those: 54 k-points) on 4 vCPUs (Intel Xeon), summing to 2.1 min.", "Our DFT code, r²SCAN single point with band energies, 2 runs (19 atoms, bands at 1 k-point): 12 s (3×3×3 k-mesh) and 15 s (28 k-points) on 4 vCPUs (Intel Xeon).", "Our DFT code, HSE06 single point with band energies (19 atoms, 3×3×3 k-mesh, bands at 3 k-points): 59 s on 16 vCPUs (Intel Xeon).", "Together these used 13 vCPU-hours.", "These runs were for 6 cuts of its faces together."]}}